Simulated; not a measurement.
{"material": "ZrO2 with Lu on 6.25% of the cation sites and compensating vacancies on 1.56% of the O sites, stress-free", "series": ["ZrO2 with 2 X on cation sites and 1 anion vacancy, in a cell of 32 formula units, stress-free: the element X changes", "Fluorite oxides with 2 Lu on cation sites and 1 anion vacancy, in a cell of 32 formula units, stress-free: the host changes", "ZrO2 with 2n Lu on cation sites and n anion vacancies, in a cell of 32 formula units, stress-free: the number n changes"], "method": "Plane-wave PAW DFT in our DFT code, with static nuclei, in a neutral periodic cell of 32 formula units, Zr30Lu2O63. Structures were searched with the learned potential PET-MAD, which also proposed the steps, and relaxed on r²SCAN+rVV10's forces at the k-point (¼, ¼, ¼). Values in r²SCAN, PBEsol and LDA are each relaxed again in that functional, on its own lattice, and HSE06's are single points on the r²SCAN+rVV10 structures. Energies, gaps and charges are taken on four k-points that include Γ, after a search for lower electronic states, which also tries spin in the main method, and in the others if the gap is narrow. A gap is between the last filled and the first empty level there, a defect's included. The smooth cutoff is centred at 570 eV, or 510 eV in HSE06. The cell's edges are free and its angles held, but for the monoclinic phase's own. The polar phase's long axis is a, its polar and spacer layers alternate along b, and its polar axis is c. Space groups are those of the pure oxides. Each phase was tested for a plateau by relaxing its atoms further, towards 0.001 eV/Å, and then its cell if they moved, and any fall of over 0.5 meV per formula unit was kept. The cations are in one fixed quasi-random arrangement. Coordinations are Hoppe's effective ones, with their weighted bond lengths. PET-MAD tried each compensating vacancy or guest anion on each site in turn, separately in each stress-free phase. The search for the tetragonal phase leans against forms in which Hf and Zr lose their eighth bond, and of two searches for a sevenfold phase, one that keeps it whole is preferred to one that half collapses. Two cells' levels are lined up by the mean electrostatic potential at their O atoms. There is no vibrational, surface or interface energy.", "known_errors": ["The checks against measurements give mean differences, for r²SCAN+rVV10 unless another method is named. Our marks were set beforehand. A value's is in brackets, and changes between compositions or stresses have to be within 50% of their size, with 80% going the right way.", "The polar phase's lattice constants, against measured ones of HfO2 with Ce, Y or Zr and of ZrO2: 0.6% off on 16 values (mark 1%). This met our marks.", "The HSE06 gap, against a film of Hf0.5Zr0.5O2: 6% too high on 1 value (mark 10%). This met our marks.", "The tetragonal phase's energy over the monoclinic's at 0 K, against the heats of that change in hot HfO2 and ZrO2: 28% too high on 2 values (mark 30%); the change is 98% off. This missed our marks.", "Whether the dopants with which one lab found a high remanent polarisation (Y, La, Sr, Ba, Nd, Sm and Er) favour polar over monoclinic HfO2, at 6.25%, more than those with a low one (Al, Ga, In, Mg, Co and Ni): 42 of 42 pairs go the right way. This met our marks. The order within either group wasn't tested.", "Which way HfO2's phases move with more Y, Sr, Ba, Mg or Ce, against experiment: 5 of 6 go the right way. This met our marks. The wrong one is Mg's.", "Other dopants weren't checked, nor the effects of vacancies or strain.", "VASP's r²SCAN+rVV10 differs by 6% on 23 energies (of 36 meV per formula unit on average).", "In undoped crystals, on 33 energies (of 47 meV per formula unit on average), the differences from the RPA are 6% for r²SCAN+rVV10, 33% for r²SCAN, 13% for PBEsol, 35% for LDA and 50% for HSE06.", "A doped cell's stress-free phases are searched twice, the second time harder. So a lower form may remain.", "Another quasi-random arrangement of the dopants changed 84 energies between phases by 24% on average, and 28 meV per formula unit at most."], "energy_over_the_polar_phase_meV_per_formula_unit": {"monoclinic (P2₁/c)": {"r²SCAN+rVV10": -29.8, "r²SCAN": -45.3, "PBEsol": -47.1, "LDA": -34.4, "HSE06": -56.8, "methods_agree_on_the_sign": "yes"}, "antipolar orthorhombic (Pbca)": {"r²SCAN+rVV10": -9.7, "r²SCAN": -6.2, "PBEsol": -7.4, "LDA": -9.2, "HSE06": -3.6, "methods_agree_on_the_sign": "yes"}, "tetragonal (P4₂/nmc)": {"r²SCAN+rVV10": 1.8, "r²SCAN": 8.5, "PBEsol": 2.6, "LDA": -17.1, "HSE06": 8.3, "methods_agree_on_the_sign": "no"}}, "lowest_of_these": {"r²SCAN+rVV10": "monoclinic", "r²SCAN": "monoclinic", "PBEsol": "monoclinic", "LDA": "monoclinic", "HSE06": "monoclinic"}, "r²SCAN+rVV10_over_the_polar_phase_in_two_other_quasi_random_arrangements_searched_once_meV_per_formula_unit": [{"monoclinic": -33.4, "antipolar": -12.6, "tetragonal": -2.1}, {"monoclinic": -30.9, "antipolar": -10.9, "tetragonal": -0.4}], "changes": {"from": "ZrO2, stress-free", "the monoclinic (P2₁/c) phase's energy over the polar phase's, in meV per formula unit": {"r²SCAN+rVV10": 4.4, "r²SCAN": 5.1, "PBEsol": 5.6, "LDA": 5.1, "HSE06": 5.9, "methods_agree_on_the_sign": "yes"}, "the antipolar orthorhombic (Pbca) phase's energy over the polar phase's, in meV per formula unit": {"r²SCAN+rVV10": 4.1, "r²SCAN": 3.8, "PBEsol": 3.8, "LDA": 4.0, "HSE06": 3.8, "methods_agree_on_the_sign": "yes"}, "the tetragonal (P4₂/nmc) phase's energy over the polar phase's, in meV per formula unit": {"r²SCAN+rVV10": -25.0, "r²SCAN": -21.9, "PBEsol": -23.4, "LDA": -27.2, "HSE06": -23.4, "methods_agree_on_the_sign": "yes"}, "the polar phase's gap, in eV": {"r²SCAN+rVV10": -0.67, "r²SCAN": -0.59, "PBEsol": -0.53, "LDA": -0.6, "HSE06": -0.67, "methods_agree_on_the_sign": "yes"}, "the polar phase's last filled and first empty levels, in eV": {"HSE06": [0.01, -0.65]}}, "phases": {"polar orthorhombic (Pca2₁)": {"search": "PET-MAD relaxed 91 starts, of which 91 kept this phase, and r²SCAN+rVV10 refined 17.", "r²SCAN+rVV10": {"a_b_c_A": [5.274, 5.071, 5.106], "volume_per_cation_site_A3": 34.14, "by_element": {"Lu": {"coordination": 6.3, "bond_A": 2.219, "bader_charge_e": 2.21}, "Zr": {"coordination": 6.7, "bond_A": 2.144, "bader_charge_e": 2.69}, "O": {"coordination": 3.4, "bond_A": 2.146, "bader_charge_e": -1.35}}, "mean_anion_shifts_from_fluorite_A": {"tetragonal_along_a": 0.345, "polar_along_c": 0.271, "antipolar_along_c": 0.264}, "rms_shift_from_the_pure_phase_A": 0.08}, "r²SCAN": {"a_b_c_A": [5.289, 5.082, 5.119]}, "PBEsol": {"a_b_c_A": [5.261, 5.061, 5.094]}, "LDA": {"a_b_c_A": [5.215, 5.026, 5.054]}, "gap_eV": {"r²SCAN+rVV10": 3.73, "r²SCAN": 3.81, "PBEsol": 3.34, "LDA": 3.3, "HSE06": 4.85}, "lowest_sites_found": [{"what": "anion vacancy", "bonded_sites": ["Lu", "Zr", "Zr"], "nearest_dopant_A": 2.0}]}, "monoclinic (P2₁/c)": {"search": "PET-MAD relaxed 91 starts, of which 90 kept this phase, and r²SCAN+rVV10 refined 13.", "r²SCAN+rVV10": {"a_b_c_A": [5.303, 5.146, 5.235], "angles_deg": [90.0, 90.0, 99.2], "volume_per_cation_site_A3": 35.26, "by_element": {"Lu": {"coordination": 6.3, "bond_A": 2.205, "bader_charge_e": 2.2}, "Zr": {"coordination": 6.6, "bond_A": 2.14, "bader_charge_e": 2.68}, "O": {"coordination": 3.4, "bond_A": 2.144, "bader_charge_e": -1.35}}}, "r²SCAN": {"a_b_c_A": [5.337, 5.169, 5.232], "angles_deg": [90.0, 90.0, 99.4]}, "PBEsol": {"a_b_c_A": [5.306, 5.144, 5.217], "angles_deg": [90.0, 90.0, 99.6]}, "LDA": {"a_b_c_A": [5.253, 5.102, 5.185], "angles_deg": [90.0, 90.0, 99.5]}, "gap_eV": {"r²SCAN+rVV10": 3.92, "r²SCAN": 3.97, "PBEsol": 3.49, "LDA": 3.45, "HSE06": 5.03}, "last_filled_and_first_empty_levels'_shifts_from_the_polar_phase_eV": {"HSE06": [-0.01, 0.17]}, "lowest_sites_found": [{"what": "anion vacancy", "bonded_sites": ["Lu", "Zr", "Zr"], "nearest_dopant_A": 2.1}]}, "antipolar orthorhombic (Pbca)": {"search": "PET-MAD relaxed 91 starts, of which 91 kept this phase, and r²SCAN+rVV10 refined 12.", "r²SCAN+rVV10": {"a_b_c_A": [5.266, 5.043, 5.107], "volume_per_cation_site_A3": 33.9, "by_element": {"Lu": {"coordination": 6.4, "bond_A": 2.218, "bader_charge_e": 2.2}, "Zr": {"coordination": 6.7, "bond_A": 2.147, "bader_charge_e": 2.69}, "O": {"coordination": 3.4, "bond_A": 2.148, "bader_charge_e": -1.35}}}, "r²SCAN": {"a_b_c_A": [5.275, 5.057, 5.121]}, "PBEsol": {"a_b_c_A": [5.253, 5.033, 5.095]}, "LDA": {"a_b_c_A": [5.215, 4.997, 5.054]}, "gap_eV": {"r²SCAN+rVV10": 3.78, "r²SCAN": 3.87, "PBEsol": 3.4, "LDA": 3.35, "HSE06": 4.92}, "last_filled_and_first_empty_levels'_shifts_from_the_polar_phase_eV": {"HSE06": [-0.1, -0.03]}, "lowest_sites_found": [{"what": "anion vacancy", "bonded_sites": ["Lu", "Zr", "Zr"], "nearest_dopant_A": 2.0}]}, "tetragonal (P4₂/nmc)": {"search": "PET-MAD relaxed 91 starts, of which 91 kept this phase, and r²SCAN+rVV10 refined 10.", "r²SCAN+rVV10": {"a_b_c_A": [5.177, 5.091, 5.095], "volume_per_cation_site_A3": 33.58, "by_element": {"Lu": {"coordination": 7.6, "bond_A": 2.282, "bader_charge_e": 2.24}, "Zr": {"coordination": 6.8, "bond_A": 2.158, "bader_charge_e": 2.69}, "O": {"coordination": 3.5, "bond_A": 2.165, "bader_charge_e": -1.35}}, "rms_shift_from_the_pure_phase_A": 0.11, "share_of_Hf_and_Zr_with_eight_bonds_of_those_that_vacancies_allow": 0.99}, "r²SCAN": {"a_b_c_A": [5.202, 5.103, 5.107]}, "PBEsol": {"a_b_c_A": [5.156, 5.079, 5.083]}, "LDA": {"a_b_c_A": [5.093, 5.04, 5.045]}, "gap_eV": {"r²SCAN+rVV10": 4.36, "r²SCAN": 4.41, "PBEsol": 3.81, "LDA": 3.71, "HSE06": 5.58}, "last_filled_and_first_empty_levels'_shifts_from_the_polar_phase_eV": {"HSE06": [-0.09, 0.65]}, "lowest_sites_found": [{"what": "anion vacancy", "bonded_sites": ["Zr", "Zr", "Zr", "Zr"], "nearest_dopant_A": 4.0}]}, "non-polar orthorhombic (Pbcn)": {"search": "PET-MAD relaxed 163 starts, of which 101 kept this phase, and r²SCAN+rVV10 refined 16.", "not_found": "In r²SCAN+rVV10 it relaxed to a structure nearer to the tetragonal phase. It ended 0.10 Å rms from the pure tetragonal phase, with 0 atoms over 0.7 Å from its sites, and 5% of the way to the antipolar phase. That end lies at +2.4 meV per formula unit from the polar phase."}}, "r²SCAN+rVV10_structure_of_the_polar_phase": {"cell_A": [[10.549, 0.0, 0.0], [0.0, 10.142, 0.0], [0.0, 0.0, 10.211]], "fractional_positions": {"Lu": "0.0136 0.0058 0.0022; 0.2302 0.5202 0.2590", "Zr": "0.0154 0.0090 0.4978; 0.9845 0.2433 0.2484; 0.9829 0.2413 0.7499; 0.0165 0.5082 0.0005; 0.0146 0.5085 0.5024; 0.9840 0.7430 0.2488; 0.9836 0.7410 0.7512; 0.2346 0.0117 0.2518; 0.2323 0.0053 0.7461; 0.2582 0.2322 0.9828; 0.2641 0.2416 0.5009; 0.2344 0.5083 0.7491; 0.2641 0.7421 0.9984; 0.2653 0.7446 0.5026; 0.5151 0.0078 0.0034; 0.5161 0.0052 0.5033; 0.5021 0.2366 0.2595; 0.4864 0.2414 0.7513; 0.5131 0.5093 0.9970; 0.5127 0.5114 0.4966; 0.4840 0.7427 0.2487; 0.4851 0.7411 0.7506; 0.7402 0.0064 0.2501; 0.7349 0.0079 0.7522; 0.7658 0.2421 0.0000; 0.7675 0.2419 0.5015; 0.7331 0.5108 0.2489; 0.7332 0.5082 0.7483; 0.7668 0.7392 0.9964; 0.7659 0.7421 0.5003", "O": "0.1413 0.1486 0.1256; 0.1166 0.1474 0.3744; 0.1329 0.1432 0.6228; 0.1193 0.1456 0.8683; 0.0767 0.4026 0.1740; 0.1780 0.4084 0.4394; 0.0649 0.4103 0.6837; 0.1858 0.4095 0.9320; 0.1278 0.6534 0.1234; 0.1138 0.6481 0.3787; 0.1352 0.6433 0.6263; 0.1154 0.6397 0.8742; 0.0686 0.9131 0.1941; 0.1871 0.9151 0.4339; 0.0664 0.9075 0.6765; 0.1858 0.9047 0.9218; 0.3847 0.1393 0.1266; 0.3704 0.1089 0.3757; 0.3858 0.1082 0.6253; 0.3663 0.1000 0.8740; 0.4189 0.3527 0.4067; 0.3169 0.3391 0.6794; 0.4270 0.3416 0.9298; 0.3834 0.6059 0.1251; 0.3692 0.6169 0.3802; 0.3841 0.6053 0.6267; 0.3654 0.6074 0.8745; 0.3209 0.8498 0.1733; 0.4335 0.8447 0.4278; 0.3198 0.8407 0.6785; 0.4365 0.8395 0.9307; 0.6392 0.1421 0.1288; 0.6205 0.1403 0.3809; 0.6360 0.1438 0.6289; 0.6123 0.1429 0.8795; 0.5557 0.4072 0.1742; 0.6740 0.4025 0.4216; 0.5652 0.4067 0.6729; 0.6790 0.4068 0.9252; 0.6324 0.6432 0.1247; 0.6153 0.6438 0.3744; 0.6329 0.6423 0.6235; 0.6166 0.6433 0.8736; 0.5656 0.9143 0.1833; 0.6843 0.9082 0.4299; 0.5668 0.9086 0.6803; 0.6813 0.9104 0.9325; 0.8825 0.1118 0.1297; 0.8670 0.1067 0.3774; 0.8848 0.1059 0.6254; 0.8611 0.1107 0.8733; 0.8159 0.3456 0.1782; 0.9297 0.3433 0.4275; 0.8171 0.3424 0.6766; 0.9339 0.3396 0.9305; 0.8825 0.6048 0.1248; 0.8635 0.6057 0.3747; 0.8832 0.6069 0.6256; 0.8646 0.5996 0.8743; 0.8177 0.8408 0.1760; 0.9325 0.8407 0.4303; 0.8151 0.8402 0.6799; 0.9288 0.8319 0.9253"}}, "run_times": ["one phase's search with PET-MAD, and its r²SCAN+rVV10 relaxations in our DFT code, 10 runs (95 atoms): 567 to 3,519 s each on 4 vCPUs (AMD EPYC).", "tighter r²SCAN+rVV10 relaxations of the phases in our DFT code, 12 runs (95 atoms): 60 to 364 s each on 8 vCPUs (Intel Xeon).", "r²SCAN+rVV10 single points in our DFT code, with a search for lower electronic states and Bader charges (95 atoms): 613 s on 16 vCPUs (AMD EPYC).", "the phases, bands and saddle relaxed again in r²SCAN, in our DFT code, with steps from PET-MAD (95 atoms): 3,819 s on 8 vCPUs (Intel Xeon).", "tighter r²SCAN relaxations of the phases in our DFT code (95 atoms): 626 s on 8 vCPUs (Intel Xeon).", "r²SCAN single points in our DFT code, with a search for lower electronic states (95 atoms): 765 s on 16 vCPUs (Intel Xeon Platinum 8259CL).", "the phases, bands and saddle relaxed again in PBEsol, in our DFT code, with steps from PET-MAD (95 atoms): 2,902 s on 8 vCPUs (Intel Xeon).", "tighter PBEsol relaxations of the phases in our DFT code (95 atoms): 207 s on 8 vCPUs (Intel Xeon).", "PBEsol single points in our DFT code, with a search for lower electronic states (95 atoms): 392 s on 16 vCPUs (Intel Xeon).", "the phases, bands and saddle relaxed again in LDA, in our DFT code, with steps from PET-MAD (95 atoms): 3,155 s on 8 vCPUs (Intel Xeon).", "tighter LDA relaxations of the phases in our DFT code (95 atoms): 372 s on 8 vCPUs (Intel Xeon).", "LDA single points in our DFT code, with a search for lower electronic states (95 atoms): 99 s on 16 vCPUs (Intel Xeon 6975P-C).", "HSE06 single points in our DFT code, with a search for lower electronic states (95 atoms): 4,352 s on 16 vCPUs (Intel Xeon).", "one phase's search with PET-MAD, and its r²SCAN+rVV10 relaxations in our DFT code, 10 runs (95 atoms): 300 to 1,394 s each on 8 vCPUs (AMD EPYC).", "r²SCAN+rVV10 single points in our DFT code, with a search for lower electronic states, 2 runs (95 atoms): 71 to 72 s each on 16 vCPUs (AMD EPYC)."]}